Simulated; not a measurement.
{"formula": "PdSiP", "space_group": "C2/m", "property": "electric field gradients and quadrupole couplings", "method": {"name": "r²SCAN", "program": "dft", "known_error": "In our tests on 74 crystals, 83 quadrupole couplings of various elements lay typically 10% from the measured ones, and within 25% four times in five, though small ones can be far off."}, "notes": ["The gradients are for atoms at rest. Vzz is the tensor's principal value of largest size."], "caution": "Some of these results are doubtful; see the notes after them.", "structure": {"cell": {"a": 11.901, "b": 3.505, "c": 5.765, "beta": 118.77}, "sites": [["Pd", "4i", 0.0197, 0, 0.2598], ["Si", "4i", 0.1817, 0, 0.1393], ["P", "4i", 0.1827, 0, 0.7076]], "relaxed_in": "r²SCAN", "starting_structure": "a calculated one from the Alexandria database"}, "values": {"sites": {"Pd": {"Vzz_1e21_V_per_m2": null}, "Si": {"Vzz_1e21_V_per_m2": -4.02, "asymmetry": 0.66}, "P": {"Vzz_1e21_V_per_m2": -2.95, "asymmetry": 0.86, "Vzz_axis": "towards a neighbouring Pd"}}}, "ground_state": {"method": "r²SCAN", "program": "dft", "energy_above_hull_meV_per_atom": 89, "magnetic_order": "none"}, "notes_on_the_results": {"notes": ["In 10²¹ V/m², Vzz comes out as +7.53 (asymmetry 0.68) at Pd. That isn't given as a value, since it's what is left of large parts that cancel, on which our codes have disagreed.", "By Löwdin's projections, P's p orbital along the axis of Vzz holds 1.34 electrons, and the two across it 1.18 each on average. These counts move charge from anions to cations, so they compare only between sites with like neighbours, and to about 0.03 electron. In our tests an imbalance of under 0.2 electron followed the gradient poorly.", "At Si, a coarser mesh of k-points may change the gradient by up to a quarter, or by 0.04 × 10²¹ V/m² where it is small.", "Where the asymmetry is near 1, Vzz's sign and axis say little."]}, "run_times": {"this_property": ["r²SCAN single point with electric field gradients, 2 runs (6 atoms): 5 s (1,728 k-points) and 17 s (3,888 k-points) on 16 vCPUs.", "r²SCAN single point (6 atoms, 960 k-points): 35 s on 4 vCPUs (Intel Xeon).", "Together these used 8.2 vCPU-minutes."]}}